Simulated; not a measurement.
{"material": "A free film of monoclinic (P2₁/c) ZrO2 with (-111) faces, 6 layers of cations thick, at its crystal's own lattice, bare, doped with 1 × (2 Y for Zr and 1 O vacancy) in the cell", "series": ["A free film of a compound in the phase monoclinic (P2₁/c) with (-111) faces, 6 layers of cations thick, at its crystal's own lattice, bare, doped with 1 × (2 Y for the host's cation and 1 O vacancy) in the cell. What changes is the compound.", "A free film of monoclinic (P2₁/c) ZrO2 with (-111) faces, 6 layers of cations thick, at its crystal's own lattice, bare, doped with 1 × (a dopant's neutral group) in the cell. What changes is the dopant.", "A free film of monoclinic (P2₁/c) ZrO2 with (-111) faces, 6 layers of cations thick, at its crystal's own lattice, with both faces ended alike, doped with 1 × (2 Y for Zr and 1 O vacancy) in the cell. What changes is the ending.", "A free film of monoclinic (P2₁/c) ZrO2 with (-111) faces, 6 layers of cations thick, at its crystal's own lattice, bare, doped with 1 × (2 Y for Zr and 1 O vacancy) in the cell. What changes is the cell, in which a larger one dilutes the dopants.", "A free film of ZrO2, 6 layers of cations thick, with 4 in each, at its crystal's own lattice, doped with 1 × (2 Y for Zr and 1 O vacancy) in the cell. What changes is the phase and its face."], "method": "Plane-wave PAW DFT in VASP 6.6.1, with static nuclei and a 600 eV cutoff, on a neutral periodic film of Zr22Y2O47 with 14 Å of vacuum and a dipole correction. It was cut from the crystal's r²SCAN+rVV10 structure (indexed on a cell of 5.130, 5.234 and 5.291 Å at 90.0°, 99.1° and 90.0°), with a face of 6.760 × 7.328 Å at 63.6°. Energies are on a 1×2 k-mesh that is shifted off Γ. Levels are on a 2×2 one with Γ, which can miss a band's edge, and so are HSE06's energies, as differences from r²SCAN+rVV10's. One-shot HSE06 is HSE06's energy and levels on r²SCAN+rVV10's orbitals, without self-consistency. There is no vibrational energy, substrate or electrode. The cell has 24 cation sites, 4 in each layer, so the dopants aren't dilute. At each depth the learned potential PET-MAD, with an electrostatic term of ours, searched their sites and surroundings, from the undoped film's r²SCAN+rVV10 structure. The dopants stay in the named layers of cations, or for an anion beside them, and anything that only balances their charge may lie about a layer further. The middle is only 2 layers under a face's, so it isn't the bulk. It is both central layers, which dopants may share, so the sign of the vacuum's step there can depend on which the search took. r²SCAN+rVV10 relaxed the lowest few, with every atom free and steps from PET-MAD, and the other functionals' values are single points on the lowest that keeps the phase, or failing that the lowest. For the solution energy the undoped film takes up 2 cations of bixbyite Y2O3 and gives off 2 cations of monoclinic ZrO2. By our own mark, a doped film keeps its phase if the bonds of the half of its cations that lie furthest from the dopants are, as vectors, within 0.16 Å of the undoped film's on average.", "known_errors": ["r²SCAN+rVV10's segregation energies, against 4 estimated from annealed surfaces (Y in ZrO2 and Al2O3, Ca in MgO and Mg in Al2O3): 143% off on average (our mark is 50%), and 3 are too large in size; 4 of 4 have the right sign. This missed our marks. Their trends across dopants, and the solution energies, are unchecked.", "The crystals' ionisation energies in HSE06, one-shot or self-consistent, against 9 from photoemission on oxides and GaN: 7% off on average (our mark is 10%), and 3 are too large in size; the changes between them are 71% off (mark 50%), and 24 of 27 go the right way. This missed our marks.", "A search with twice the effort, from another seed, found a lower form, by over 0.05 eV a cell, in 3 of 35 of the dopants' depths that keep their phase. The largest gain was 1.05 eV a cell, or 70% of their mean solution energy.", "In PBEsol, Quantum ESPRESSO's energies for each area differ from VASP's by 1.1% on average, in 82 of our bare films.", "On average over the 319 of our bare ZrO2 films that had both, one-shot HSE06 differs from self-consistent HSE06 by 0.2% in the energy for each area, +0.05 eV (+0.6%) in the ionisation energy and +0.12 eV (+2.4%) in the gap.", "A dopant's own empty level may be further off. One-shot gaps are wider than self-consistent ones by 10% in TiO2, 32% in CeO2, and within 5% of them in our other compounds that had both.", "A doped film often has several nearly tied forms, and which is lowest can change the vacuum's step by 1 eV, or as much as its whole size."], "doubts": ["Some of these results are doubtful; see the notes after them."], "thickness_at_the_crystal's_density_nm": 1.9, "segregation_energy_eV_per_Y": {"about": "The film's energy with the dopants there, over that with them in its middle.", "in the top layer": {"r²SCAN+rVV10": -1.004, "r²SCAN": -0.979, "PBEsol": -0.949, "LDA": -0.992, "one-shot HSE06": -0.986, "methods_agree_on_the_sign": "yes"}, "in the second layer": {"r²SCAN+rVV10": -0.547, "r²SCAN": -0.503, "PBEsol": -0.506, "LDA": -0.598, "one-shot HSE06": -0.505, "methods_agree_on_the_sign": "yes"}}, "about_the_edges": "Against the vacuum beside each face. The film's own edges are its last filled and first empty levels, wherever in the film they lie.", "the_undoped_film's_own_edges_eV": {"r²SCAN+rVV10": {"top": {"ionisation_energy": 6.85, "electron_affinity": 2.96}, "bottom": {"ionisation_energy": 6.85, "electron_affinity": 2.95}, "gap": 3.89}, "one-shot HSE06": {"top": {"ionisation_energy": 7.6, "electron_affinity": 2.52}, "bottom": {"ionisation_energy": 7.59, "electron_affinity": 2.52}, "gap": 5.08}}, "about_the_sites": "Coordinations are Hoppe's effective ones, with their weighted bond lengths, and charges are Bader's. A vacancy's place is the undoped film's O site that is left over when the others are paired with the doped film's anions. Those often move so that two or more sites share the vacancy, and another of them, a few Å away, could then as well have been given.", "with_the_dopants": {"in the top layer": {"search": "PET-MAD relaxed 802 starts, of which 0 left the phase, and r²SCAN+rVV10 relaxed 2. Of PET-MAD's starts, 6 came from the forms that like dopants or hosts take. The others ended +0.27 eV from this one.", "r²SCAN+rVV10_change_in_the_bonds_far_from_them_A": 0.01, "that_change_in_each_layer_from_the_top_A": [0.44, 0.08, 0.02, 0.01, 0.0, 0.0], "solution_energy_eV_per_Y": {"r²SCAN+rVV10": -0.306, "r²SCAN": -0.271, "PBEsol": -0.288, "LDA": -0.357, "one-shot HSE06": -0.299, "methods_agree_on_the_sign": "yes"}, "change_from_the_undoped_film_in_the_top's_vacuum_over_the_bottom's_eV": {"r²SCAN+rVV10": -1.05, "r²SCAN": -1.05, "PBEsol": -1.01, "LDA": -1.01}, "the_film's_own_edges_eV": {"r²SCAN+rVV10": {"top": {"ionisation_energy": 5.8, "electron_affinity": 1.92}, "bottom": {"ionisation_energy": 6.85, "electron_affinity": 2.96}, "gap": 3.89}, "one-shot HSE06": {"top": {"ionisation_energy": 6.55, "electron_affinity": 1.48}, "bottom": {"ionisation_energy": 7.6, "electron_affinity": 2.52}, "gap": 5.07}}, "r²SCAN+rVV10_sites": [{"what": "Y", "depth_under_the_top_layer_A": -0.25, "coordination": 5.8, "bond_A": 2.294, "bader_charge_e": 2.24}, {"what": "Y", "depth_under_the_top_layer_A": -0.38, "distances_to_those_before_A": [3.51], "coordination": 5.0, "bond_A": 2.219, "bader_charge_e": 2.23}, {"what": "O vacancy", "depth_under_the_top_layer_A": -1.21, "distances_to_those_before_A": [3.79, 2.15]}]}, "in the second layer": {"search": "PET-MAD relaxed 808 starts, of which 5 left the phase, and r²SCAN+rVV10 relaxed 5. Of PET-MAD's starts, 12 came from the forms that like dopants or hosts take. The others ended +0.04, +0.50, +0.52 and +0.67 eV from this one.", "r²SCAN+rVV10_change_in_the_bonds_far_from_them_A": 0.09, "that_change_in_each_layer_from_the_top_A": [0.81, 0.47, 0.24, 0.13, 0.07, 0.05], "solution_energy_eV_per_Y": {"r²SCAN+rVV10": 0.151, "r²SCAN": 0.205, "PBEsol": 0.155, "LDA": 0.037, "one-shot HSE06": 0.182, "methods_agree_on_the_sign": "yes"}, "change_from_the_undoped_film_in_the_top's_vacuum_over_the_bottom's_eV": {"r²SCAN+rVV10": -0.39, "r²SCAN": -0.4, "PBEsol": -0.38, "LDA": -0.37}, "the_film's_own_edges_eV": {"r²SCAN+rVV10": {"top": {"ionisation_energy": 6.45, "electron_affinity": 2.42}, "bottom": {"ionisation_energy": 6.84, "electron_affinity": 2.81}, "gap": 4.03}, "one-shot HSE06": {"top": {"ionisation_energy": 7.2, "electron_affinity": 1.97}, "bottom": {"ionisation_energy": 7.59, "electron_affinity": 2.36}, "gap": 5.23}}, "r²SCAN+rVV10_sites": [{"what": "Y", "depth_under_the_top_layer_A": 2.9, "coordination": 7.1, "bond_A": 2.306, "bader_charge_e": 2.25}, {"what": "Y", "depth_under_the_top_layer_A": 2.95, "distances_to_those_before_A": [3.65], "coordination": 7.0, "bond_A": 2.289, "bader_charge_e": 2.25}, {"what": "O vacancy", "depth_under_the_top_layer_A": -0.48, "distances_to_those_before_A": [4.97, 4.58]}]}, "in the middle": {"search": "PET-MAD relaxed 961 starts, of which 16 left the phase, and r²SCAN+rVV10 relaxed 3. Of PET-MAD's starts, 9 came from the forms that like dopants or hosts take. The others ended +0.03 and +0.23 eV from this one.", "r²SCAN+rVV10_change_in_the_bonds_far_from_them_A": 0.06, "that_change_in_each_layer_from_the_top_A": [0.01, 0.02, 0.06, 0.47, 0.25, 0.17], "solution_energy_eV_per_Y": {"r²SCAN+rVV10": 0.698, "r²SCAN": 0.708, "PBEsol": 0.661, "LDA": 0.635, "one-shot HSE06": 0.687, "methods_agree_on_the_sign": "yes"}, "change_from_the_undoped_film_in_the_top's_vacuum_over_the_bottom's_eV": {"r²SCAN+rVV10": 0.4, "r²SCAN": 0.4, "PBEsol": 0.36, "LDA": 0.37}, "the_film's_own_edges_eV": {"r²SCAN+rVV10": {"top": {"ionisation_energy": 6.86, "electron_affinity": 3.33}, "bottom": {"ionisation_energy": 6.45, "electron_affinity": 2.92}, "gap": 3.53}, "one-shot HSE06": {"top": {"ionisation_energy": 7.61, "electron_affinity": 2.9}, "bottom": {"ionisation_energy": 7.2, "electron_affinity": 2.5}, "gap": 4.7}}, "r²SCAN+rVV10_sites": [{"what": "Y", "depth_under_the_top_layer_A": 9.43, "coordination": 6.0, "bond_A": 2.245, "bader_charge_e": 2.23}, {"what": "Y", "depth_under_the_top_layer_A": 9.27, "distances_to_those_before_A": [3.58], "coordination": 6.9, "bond_A": 2.303, "bader_charge_e": 2.25}, {"what": "O vacancy", "depth_under_the_top_layer_A": 9.73, "distances_to_those_before_A": [1.98, 3.67]}]}}, "r²SCAN+rVV10_structure_with_the_dopants_in_the_top_layer": {"cell_A": [[6.76, 0.0, 0.0], [3.255, 6.566, 0.0], [0.0, 0.0, 32.0]], "fractional_positions": {"O": "0.3422 0.4951 0.7810; 0.8248 0.9703 0.7801; 0.0975 0.1598 0.7714; 0.8087 0.5547 0.7637; 0.4798 0.1663 0.7297; 0.0399 0.6943 0.7209; 0.4314 0.7978 0.7169; 0.7856 0.2367 0.6937; 0.1383 0.3536 0.6814; 0.7051 0.8761 0.6721; 0.3844 0.5218 0.6583; 0.1109 0.8981 0.6486; 0.7897 0.5462 0.6322; 0.3477 0.0703 0.6272; 0.7109 0.1870 0.6148; 0.0895 0.5973 0.5921; 0.4459 0.7209 0.5816; 0.0057 0.2433 0.5753; 0.6889 0.8909 0.5611; 0.4119 0.2665 0.5480; 0.0940 0.9139 0.5334; 0.6538 0.4367 0.5271; 0.0098 0.5605 0.5151; 0.3941 0.9642 0.4946; 0.7508 0.0877 0.4823; 0.3109 0.6106 0.4761; 0.9925 0.2584 0.4618; 0.7153 0.6330 0.4484; 0.3984 0.2812 0.4346; 0.9576 0.8037 0.4282; 0.3148 0.9285 0.4165; 0.6953 0.3337 0.3949; 0.0575 0.4531 0.3835; 0.6136 0.9799 0.3773; 0.2996 0.6243 0.3636; 0.0202 0.0024 0.3498; 0.7069 0.6497 0.3356; 0.2617 0.1734 0.3286; 0.6200 0.2857 0.3165; 0.0114 0.6968 0.2970; 0.3620 0.8278 0.2860; 0.9167 0.3519 0.2797; 0.5937 0.9962 0.2556; 0.3251 0.3582 0.2467; 0.0263 0.0257 0.2356; 0.5599 0.5373 0.2326; 0.9379 0.6697 0.2190", "Y": "0.1841 0.8301 0.7648; 0.7075 0.2969 0.7609", "Zr": "0.1582 0.3830 0.7486; 0.7072 0.8386 0.7379; 0.5060 0.2139 0.6646; 0.0313 0.6577 0.6540; 0.4631 0.7628 0.6520; 0.9844 0.2095 0.6434; 0.8063 0.5802 0.5648; 0.3324 0.0282 0.5573; 0.7680 0.1289 0.5518; 0.2938 0.5775 0.5431; 0.1125 0.9478 0.4659; 0.6372 0.3945 0.4578; 0.0713 0.4970 0.4528; 0.5958 0.9437 0.4447; 0.4156 0.3151 0.3676; 0.9410 0.7641 0.3592; 0.3808 0.8592 0.3531; 0.8988 0.3155 0.3457; 0.2395 0.1313 0.2637; 0.7293 0.6814 0.2636; 0.6802 0.2392 0.2550; 0.1935 0.6827 0.2465"}}, "notes_on_the_results": {"doubts": ["With the dopants in the second layer, the O vacancy has ended at or partly at the top face, so the values there include its own segregation."]}, "run_times": ["a crystal's r²SCAN+rVV10 relaxation in VASP, with steps from PET-MAD (12 atoms): 274 s on 16 vCPUs (AMD EPYC).", "a search of the faces with the learned potential PET-MAD, 2 runs (72 atoms): 107 to 313 s each on 16 vCPUs (Intel Xeon).", "a film's r²SCAN+rVV10 relaxation in VASP, with steps from PET-MAD, 11 runs (71 to 72 atoms): 809 to 1,853 s each on 16 vCPUs (AMD EPYC, Intel Xeon).", "a search of the dopants' sites with the learned potential PET-MAD, 12 runs (71 atoms): 254 to 612 s each on 32 vCPUs (AMD EPYC, Intel Xeon).", "a search of the dopants' sites with the learned potential PET-MAD, 6 runs (71 atoms): 41 to 118 s each on 8 vCPUs (AMD EPYC, Intel Xeon).", "a film's single points in VASP, in r²SCAN+rVV10, r²SCAN, PBEsol and the LDA, with Bader's charges by critic2, 4 runs (71 to 72 atoms): 1,437 to 2,751 s each on 16 vCPUs (AMD EPYC, Intel Xeon).", "a film's one-shot HSE06 single point in VASP, after one in r²SCAN+rVV10, 4 runs (71 to 72 atoms): 1,063 to 1,116 s each on 32 vCPUs (AMD EPYC, Intel Xeon).", "a crystal's single points in VASP, in r²SCAN+rVV10, r²SCAN, PBEsol and the LDA, with Bader's charges by critic2 (12 atoms): 253 s on 8 vCPUs (AMD EPYC).", "a crystal's one-shot HSE06 single point in VASP, after one in r²SCAN+rVV10, 2 runs (12 atoms): 197 to 276 s each on 8 vCPUs (AMD EPYC).", "a crystal's r²SCAN+rVV10 relaxation in VASP, with steps from PET-MAD (40 atoms): 1,171 s on 32 vCPUs (AMD EPYC).", "a crystal's single points in VASP, in r²SCAN+rVV10, r²SCAN, PBEsol and the LDA, with Bader's charges by critic2 (40 atoms): 1,337 s on 32 vCPUs (AMD EPYC).", "a crystal's one-shot HSE06 single point in VASP, after one in r²SCAN+rVV10 (40 atoms): 751 s on 16 vCPUs (AMD EPYC).", "a crystal's single points in VASP, in r²SCAN+rVV10, r²SCAN, PBEsol and the LDA, with Bader's charges by critic2 (12 atoms): 179 s on 16 vCPUs (AMD EPYC)."]}